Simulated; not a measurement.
{"formula": "BeTe", "space_group": "P6_3mc", "property": "Seebeck coefficient against doping and temperature", "of": {"carriers": "electrons"}, "method": {"name": "Boltzmann equation at a constant relaxation time, on HSE06's bands with spin–orbit coupling, as our own script fitted them to its levels and r²SCAN's", "program": "The DFT code and BoltzTraP2 26.3.1", "known_error": "In our only tests with gaps over 1 eV in r²SCAN, on three oxides and TiCoSb, whose gaps reach 2.2 eV, it fell short of all 14 measured coefficients, typically by a third."}, "notes": ["BoltzTraP2 interpolated the bands from 318 k-points that symmetry leaves distinct, and misses further points near the edges by about 1 meV.", "Each mass is that of one parabolic band with as many electrons and the same conductivity or Seebeck coefficient.", "The values without an axis are for grains of all orientations side by side.", "While one sign of carrier conducts, the coefficient depends on how the relaxation time changes with energy, and not on its length. The second set of values has scattering in proportion to the density of states, which in doped crystals missed measurements by more, nearly always falling short, and sometimes had the wrong sign.", "Doping only moves the Fermi level in the static crystal's bands, which is crude at 10²¹ per cm³. Phonon drag and polarons are left out, and whether the crystal can be so doped or so heated isn't calculated.", "The remaining notes are on the crystal's structure and ground state.", "The gap in r²SCAN is typically 20 to 30% too narrow, by our tests.", "With spin–orbit coupling a gap in r²SCAN is usually too narrow, so it needn't be nearer the real one than the gap without."], "caution": "Some of these results are doubtful; see the notes after them.", "values": {"net_doping_per_cm3": [1e+18, 1e+19, 1e+20, 1e+21], "seebeck_coefficient_microvolt_per_K": {"300 K": [-549, -353, -179, -77], "600 K": [-678, -481, -291, -129], "900 K": [-742, -544, -348, -167]}, "seebeck_coefficient_with_scattering_by_density_of_states_microvolt_per_K": {"300 K": [-476, -280, -104, -52], "600 K": [-583, -386, -199, -87], "900 K": [-659, -462, -270, -122]}, "seebeck_coefficient_by_axis_microvolt_per_K": {"a": {"300 K": [-548, -353, -178, -74], "600 K": [-675, -478, -287, -125], "900 K": [-737, -539, -344, -163]}, "c": {"300 K": [-551, -356, -188, -102], "600 K": [-708, -511, -322, -155], "900 K": [-774, -576, -380, -192]}}, "conductivity_over_relaxation_time_1e18_per_ohm_m_s": {"300 K": [0.078, 0.78, 7.7, 71], "600 K": [0.074, 0.74, 7.3, 69], "900 K": [0.07, 0.7, 7.0, 67]}, "conductivity_over_relaxation_time_by_axis_1e18_per_ohm_m_s": {"a": {"300 K": [0.11, 1.1, 11, 94], "600 K": [0.099, 0.99, 9.8, 90], "900 K": [0.093, 0.93, 9.2, 87]}, "c": {"300 K": [0.022, 0.22, 2.1, 25], "600 K": [0.023, 0.23, 2.4, 27], "900 K": [0.026, 0.26, 2.6, 28]}}, "fermi_level_above_the_conduction_band_bottom_eV": {"300 K": [-0.1, -0.03, 0.04, 0.18], "600 K": [-0.26, -0.14, -0.01, 0.16], "900 K": [-0.45, -0.27, -0.09, 0.14]}, "conductivity_mass_in_electron_masses": {"300 K": [0.36, 0.36, 0.36, 0.4], "600 K": [0.38, 0.38, 0.39, 0.41], "900 K": [0.4, 0.4, 0.4, 0.42]}, "seebeck_mass_in_electron_masses": {"300 K": [1.5, 1.5, 1.7, 2.7], "600 K": [2.1, 2.1, 2.2, 2.5], "900 K": [2.3, 2.3, 2.3, 2.4]}, "highest_power_factor_over_relaxation_time_1e10_W_per_m_K2_s": {"300 K": 45, "600 K": 120, "900 K": 190}, "doping_at_that_power_factor_per_cm3": {"300 K": 7e+20, "600 K": 9e+20, "900 K": 1e+21}, "seebeck_coefficient_at_that_power_factor_microvolt_per_K": {"300 K": -92, "600 K": -137, "900 K": -167}, "with_a_coefficient_of_at_least_100_microvolt_per_K": {"highest_power_factor_over_relaxation_time_1e10_W_per_m_K2_s": {"300 K": 44}, "doping_at_that_power_factor_per_cm3": {"300 K": 6e+20}, "seebeck_coefficient_at_that_power_factor_microvolt_per_K": {"300 K": -100}}, "gap_of_these_bands_eV": 2.6}, "structure": {"cell": {"a": 3.987, "c": 6.582}, "sites": [["Be", "2b", "1/3", "2/3", 0], ["Te", "2b", "1/3", "2/3", 0.3736]], "relaxed_in": "r²SCAN", "starting_structure": "a calculated one from the Materials Project"}, "ground_state": {"method": "r²SCAN", "program": "dft", "energy_above_hull_meV_per_atom": 6, "magnetic_order": "none"}, "notes_on_the_results": {"notes": ["The bands are r²SCAN's, corrected by a fit to HSE06's own levels at 58 k-points. Near the edges the fit misses a point that is left out of it by about 1 meV, on average.", "The bands have a gap of 2.60 eV, against a gap of 2.28 eV in r²SCAN with spin–orbit coupling.", "Within 0.3 eV of their bottom, the conduction bands have minima at M (3 valleys), at K (2 valleys, 0.09 eV higher) and at a point near k = (0.5, 0, 0.33) (6 valleys, 0.28 eV higher). Here k is in the reciprocal axes of the conventional cell. Valleys with a barrier of under 15 meV between them count as one.", "The highest power factor is sought among the dopings of 10¹⁷ to 10²¹ per cm³ that give the coefficient the carriers' own sign, and leave the Fermi level within 0.5 eV of the gap. At 900 K it is still rising at one of those limits. At 300 K its coefficient is under 100 μV/K in size, so the carriers' own conduction of heat would leave a poor thermoelectric.", "The remaining notes are on the crystal's structure and ground state.", "The crystal lies 6 meV per atom above another structure of this formula, one from the Materials Project in space group F-43m."]}, "run_times": {"this_property": ["r²SCAN+SOC single point with band energies, 3 runs (4 atoms, 144 k-points): from 7 s (bands at 5 k-points) to 13 s (bands at 56 k-points) on 4 vCPUs (AMD EPYC), summing to 28 s.", "r²SCAN+SOC single point with band energies, 2 runs (4 atoms, 144 k-points): 9 s (bands at 133 k-points) and 11 s (bands at 164 k-points) on 16 vCPUs (AMD EPYC).", "Gaussian-process model of a hybrid's correction to the bands, 3 runs: 2 to 3 s each on 4 vCPUs (Intel Xeon), summing to 7 s.", "HSE06+SOC single point with band energies, 2 runs (4 atoms, 75 k-points, light settings): 56 s (bands at 28 k-points) and 57 s (bands at 20 k-points) on 16 vCPUs (AMD EPYC).", "BoltzTraP2, band interpolation and Boltzmann transport (4 atoms, 10 bands, 318 irreducible k-points): 8 s on 4 vCPUs (Intel Xeon).", "BoltzTraP2, band interpolation and search for valleys (4 atoms, 10 bands, 318 irreducible k-points): 5 s on 4 vCPUs (Intel Xeon).", "Together these used 39 vCPU-minutes."]}}